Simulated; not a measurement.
{"formula": "TaNb2Se4S2", "space_group": "Cm", "property": "altermagnetism and spin splitting", "method": {"name": "r²SCAN+rVV10", "program": "dft", "known_error": "Its classing of a given order agreed with a second analysis for all 137 antiferromagnets in our tests, so it is as sure as the calculated order and structure."}, "notes": ["These values belong to the calculated collinear order, which may well not be the real one, and another order would have others.", "The values leave out spin–orbit coupling.", "The remaining notes are on the crystal's structure and ground state.", "r²SCAN+rVV10 can give a metal moments that are too large, or that the real one lacks, and can choose the wrong order."], "caution": "The crystal's structure or ground state is in some doubt; see the notes after the results.", "structure": {"cell": {"a": 5.909, "b": 3.415, "c": 19.308, "beta": 95.94}, "sites": [["Ta", "2a", 0, 0, 0], ["Nb", "2a", 0.2206, 0, 0.6721], ["Nb", "2a", 0.437, 0, 0.331], ["Se", "2a", 0.0745, 0, 0.2431], ["Se", "2a", 0.1338, 0, 0.4189], ["Se", "2a", 0.5238, 0, 0.5843], ["Se", "2a", 0.5832, 0, 0.76], ["S", "2a", 0.3044, 0, 0.9203], ["S", "2a", 0.3583, 0, 0.0799]], "relaxed_in": "r²SCAN+rVV10", "starting_structure": "a calculated one from the Alexandria database"}, "values": {"is_altermagnet": false, "largest_spin_moment_within_a_sphere_μB": 0.51}, "ground_state": {"method": "r²SCAN+rVV10", "program": "dft", "energy_above_hull_meV_per_atom": 13, "magnetic_order": "antiferromagnetic", "kind_of_order_is_decided_in_this_method": false}, "notes_on_the_results": {"notes": ["In the calculated order, spins are parallel out to 3.41 Å, and opposed in all of the Nb1–Nb1 pairs at 5.91 Å and in all of the Nb2–Nb2 pairs at 5.91 Å. That leaves out the Nb atoms with smaller moments. An element's sites are numbered as they come in the structure. The real crystal's pattern can be another.", "It isn't an altermagnet, since a translation takes one spin's atoms to the other's, which makes the two spins' bands the same at every k-point. None of the orders that were searched is one.", "The remaining notes are on the crystal's structure and ground state.", "The crystal's structure is within 0.1 Å of space group R3m.", "The crystal's relaxation began in space group P3m1 with 9 atoms in the primitive cell, and didn't keep that symmetry.", "The magnetic order is undecided, since the lowest states are too close to rank with confidence.", "The ground state's bands, in r²SCAN+rVV10, touch or overlap only slightly, and that functional can close a real gap.", "Spin–orbit coupling takes the ground state's density of states at the Fermi level from 0.19 to 0.44 per eV per atom."]}}